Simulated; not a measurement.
{"formula": "ZrCoIrIn", "space_group": "F-43m", "property": "relaxed structure and formation energy", "method": {"name": "r²SCAN", "program": "dft", "known_error": "On magnetic metals in our tests, it missed measured formation enthalpies by 0.08 eV per atom and volumes by 2% on average."}, "notes": ["A learned potential took the relaxation's first steps, and DFT finished it. No distortion of lower symmetry was looked for, except any that an order of spins or orbitals brings, so the crystal may be unstable against one.", "The values with spin–orbit coupling rest on a further run, with no atom moved and the spins started along c. All the others leave it out.", "The hull is built from a list of measured and predicted phases of these elements, in the same method. Most of those were relaxed by a learned potential and then loosely by DFT, which in a few left the potential's cell as it was.", "In our tests the cohesive energies of 22 transition metals missed by 0.4 eV per atom on average, and a compound carries its elements' errors in proportion.", "The states at the Fermi level are averaged over about 0.1 eV.", "Our list of phases has no other structure of this formula, so none was compared.", "r²SCAN puts the magnetic metals Cr, Fe and Co too low in energy beside many of their compounds, so one that has been made can seem unstable, most of all where that element is among its competing phases. In our tests, the formation energies of CoSb, Co₂P, Zr₂Co, HfCo₂, FeGe, FeSi and Cr₃Si lay about 0.1 to 0.2 eV per atom above measured ones, but those of Pt's alloys with Cr or Fe (CrPt₃, FePt, FePt₃ and Fe₃Pt) lay about as far below.", "r²SCAN can give a metal moments that are too large, or that the real one lacks, and can choose the wrong order."], "structure": {"cell": {"a": 6.424}, "sites": [["Zr", "4a", 0, 0, 0], ["Co", "4c", 0.25, 0.25, 0.25], ["Ir", "4d", 0.75, 0.75, 0.75], ["In", "4b", 0.5, 0.5, 0.5]], "relaxed_in": "r²SCAN", "before_relaxation": {"source": "a calculated one from the Open Quantum Materials Database", "space_group": "F-43m", "cell": {"a": 6.446}, "sites": [["Zr", "4a", 0, 0, 0], ["Co", "4c", 0.25, 0.25, 0.25], ["Ir", "4d", 0.75, 0.75, 0.75], ["In", "4b", 0.5, 0.5, 0.5]]}}, "values": {"formation_energy_eV_per_atom": -0.558, "energy_above_hull_meV_per_atom": 0, "cohesive_energy_eV_per_atom": 5.54, "band_gap_eV": 0.0, "states_at_fermi_level_per_eV_per_atom": 0.31, "unenhanced_sommerfeld_coefficient_mJ_per_K2_per_mol_of_atoms": 0.72, "density_g_per_cm3": 11.45, "volume_Å3_per_atom": 16.57, "magnetic_order": "antiferromagnetic", "kind_of_order_is_decided_in_this_method": true, "net_moment_μB_per_formula_unit": 0.0, "formation_energy_with_spin_orbit_eV_per_atom": -0.551, "band_gap_with_spin_orbit_eV": 0.0, "states_at_fermi_level_with_spin_orbit_per_eV_per_atom": 0.3, "dimensions_of_bonding": 3, "is_polar": false, "nearest_neighbours_Å": {"Co–In": 2.78, "Ir–In": 2.78, "Zr–Co": 2.78}, "neighbours": {"Zr": "4 Co at 2.78 Å, 4 Ir at 2.78 Å and 6 In at 3.21 Å", "Co": "4 Zr at 2.78 Å, 4 In at 2.78 Å and 6 Ir at 3.21 Å", "Ir": "4 In at 2.78 Å, 4 Zr at 2.78 Å and 6 Co at 3.21 Å", "In": "4 Co at 2.78 Å, 4 Ir at 2.78 Å and 6 Zr at 3.21 Å"}, "lowest_mixture_of_other_formulas": [{"formula": "Zr3Ir2In3", "space_group": "P-62m", "share_of_atoms": 0.5, "formation_energy_eV_per_atom": -0.732, "structure_is_from": "OQMD"}, {"formula": "Ir2ZrIn", "space_group": "I4/mmm", "share_of_atoms": 0.25, "formation_energy_eV_per_atom": -0.729, "structure_is_from": "OQMD"}, {"formula": "Co", "share_of_atoms": 0.25}], "energy_above_that_mixture_meV_per_atom": -10}, "notes_on_the_results": {"notes": ["The formation energy is relative to ω-Zr (lower in r²SCAN than its usual form), ferromagnetic fcc Co (lower in r²SCAN than its usual form), fcc Ir and tetragonal In."]}, "run_times": {"relaxation_and_ground_state": ["The learned potential PET-OMat, first guess at the structure, which DFT may not use (4 atoms): 10 s on 4 vCPUs (AMD EPYC).", "r²SCAN single point, 7 runs: from 5 s (4 atoms, 9×9×9 k-mesh, light settings) to 84 s (8 atoms, 432 k-points, spin-polarised, light settings) on 4 vCPUs, summing to 3.8 min.", "r²SCAN single point (16 atoms, 216 k-points, spin-polarised, light settings): 59 s on 16 vCPUs (AMD EPYC).", "r²SCAN relaxation (4 atoms, 8×8×8 k-mesh, spin-polarised, 4 steps): 45 s on 4 vCPUs (AMD EPYC).", "r²SCAN relaxation (4 atoms, 15×15×15 k-mesh, spin-polarised, 4 steps): 52 s on 16 vCPUs (Intel Xeon).", "r²SCAN single point with band energies (8 atoms, 640 k-points, bands at 160 k-points, spin-polarised): 55 s on 16 vCPUs (AMD EPYC).", "r²SCAN single point with density of states (8 atoms, 245 k-points, 1,960-point k-mesh for the density of states, spin-polarised): 30 s on 16 vCPUs (AMD EPYC).", "r²SCAN+SOC single point with density of states (8 atoms, 245 k-points, 1,960-point k-mesh for the density of states): 2.1 min on 16 vCPUs (AMD EPYC).", "Together these used 1.7 vCPU-hours."]}}